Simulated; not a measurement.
{"formula": "Y4CON2", "space_group": "I4/mmm", "property": "surface energy and work function", "of": {"face": "(1 0 1)", "terminations": ["YO, with YN at 1.11 Å beneath it as cut", "YN, with YC at 1.09 Å beneath it as cut"]}, "method": {"name": "r²SCAN on a slab", "program": "dft", "known_error": "In our r²SCAN tests, work functions were 0.2 eV too low on average and up to 0.7 (37 faces of 16 crystals), and five elements' mean surface energies within 21% of measurement; compounds' are untested."}, "notes": ["The surface stress is rough: in our test on one face of a metal, it went from 0.8 to 1.9 N/m with the mesh and the thickness.", "The cut breaks 11.1 Y–N (2.46 to 2.47 Å), 7.4 Y–O (2.46 to 2.51 Å) and 3.7 Y–C (2.46 Å) bonds per nm², for the two new faces together.", "The slab's two sides differ, so its energy and stress are their means, and any pair of numbers is in the order of the terminations.", "The slab is bare and stoichiometric. A learned potential (PET-OMat) chose its cut and starting positions, from which r²SCAN relaxed it, with its middle held. A reconstruction may have been missed, and no other thickness was tried."], "caution": "The crystal's structure or ground state is in some doubt; see the notes after the results.", "structure": {"cell": {"a": 4.918, "c": 9.883}, "sites": [["Y", "4c", 0, 0.5, 0], ["Y", "4e", 0, 0, 0.2465], ["C", "2a", 0, 0, 0], ["O", "2b", 0, 0, 0.5], ["N", "4d", 0, 0.5, 0.25]], "relaxed_in": "r²SCAN", "starting_structure": "a calculated one from the Alexandria database", "slab": {"atoms": 24, "thickness_A": 13.2, "surface_cell": {"a": 4.92, "b": 6.04, "gamma": 114.0}}}, "values": {"mean_surface_energy_J_per_m2": 1.63, "work_function_eV": [1.54, 2.99], "mean_tensile_surface_stress_averaged_over_directions_N_per_m": 0.4, "outer_atoms_move_out_from_slab_middle_A": [{"O": -0.17, "Y": -0.13}, {"Y": -0.1, "N": -0.22}]}, "ground_state": {"method": "r²SCAN", "program": "dft", "energy_above_hull_meV_per_atom": 0, "magnetic_order": "none"}, "notes_on_the_results": {"notes": ["Another cut of this face gives 1.61 J/m².", "The remaining notes are on the crystal's structure and ground state.", "The ground state's bands, in r²SCAN, touch or overlap only slightly, and that functional can close a real gap."]}, "run_times": {"this_property": ["The learned potential PET-OMat, first guess at the structure, which DFT may not use (8 atoms): 9 s on 4 vCPUs (AMD EPYC).", "The learned potential PET-OMat, screening and relaxations of candidate slabs, 3 runs (at most 112 atoms): from 28 s (1 face) to 2.6 min (12 faces) on 16 vCPUs, summing to 3.8 min.", "r²SCAN relaxation in a fixed cell, 4 runs (cell with vacuum): from 26 s (24 atoms, 64 k-points, 5 steps) to 99 s (48 atoms, 32 k-points, 6 steps) on 16 vCPUs (Intel Xeon), summing to 3.8 min.", "r²SCAN single point, 6 runs: from 19 s (24 atoms, 121 k-points, cell with vacuum) to 71 s (8 atoms, 1,782 k-points) on 16 vCPUs, summing to 4.0 min.", "r²SCAN single point, 2 runs (8 atoms): 68 s (1,815 k-points) and 82 s (1,694 k-points) on 4 vCPUs (Intel Xeon).", "r²SCAN single point with band energies, 2 runs (bands at 18 k-points, cell with vacuum): 58 s (48 atoms, 55 k-points) and 1.8 min (40 atoms, 66 k-points) on 16 vCPUs (Intel Xeon).", "Together these used 4.0 vCPU-hours.", "These runs were for 4 cuts of its faces together."]}}